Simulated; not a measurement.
{"formula": "CaAg4Si2", "space_group": "Cmmm", "property": "relaxed structure and formation energy", "method": {"name": "r²SCAN", "program": "dft", "known_error": "On alloys and other crystals with few anions or none in our tests, it missed measured formation enthalpies by 0.05 eV per atom and volumes by 1.5% on average. Its competing phases and elements may have used any of our builds. Put on one zero, their energies agreed within 0.13 meV per atom in nine of ten, but about one magnetic run in fifty ended in another state."}, "notes": ["A learned potential took the relaxation's first steps, and DFT finished it. No distortion of lower symmetry was looked for, except any that an order of spins or orbitals brings, so the crystal may be unstable against one.", "The hull is built from a list of measured and predicted phases of these elements, in the same method. Most of those were relaxed by a learned potential and then loosely by DFT, which in a few left the potential's cell as it was.", "In our tests the cohesive energies of 22 transition metals missed by 0.4 eV per atom on average, and a compound carries its elements' errors in proportion.", "The states at the Fermi level are averaged over about 0.1 eV.", "A label such as Ag1 counts that element's sites, in the structure's order.", "The formation energy is relative to fcc Ca, fcc Ag and diamond Si.", "Our list of phases has no other structure of this formula, so none was compared."], "values": {"formation_energy_eV_per_atom": -0.191, "energy_above_hull_meV_per_atom": 31, "cohesive_energy_eV_per_atom": 3.46, "band_gap_eV": 0.0, "states_at_fermi_level_per_eV_per_atom": 0.31, "unenhanced_sommerfeld_coefficient_mJ_per_K2_per_mol_of_atoms": 0.73, "density_g_per_cm3": 6.75, "volume_Å3_per_atom": 18.56, "magnetic_order": "none", "dimensions_of_bonding": 3, "is_polar": false, "nearest_neighbours_Å": {"Si–Si": 2.3, "Ag–Si": 2.55, "Ca–Si": 3.24}, "neighbours": {"Ca": "8 Si at 3.24 Å and 8 Ag (4 at 3.32 and 4 at 3.33 Å)", "Ag1": "2 Si at 2.55 Å (114° apart), 8 Ag (4 at 2.94 and 4 at 3.02 Å) and 2 Ca at 3.32 Å", "Ag2": "2 Si at 2.55 Å (114° apart), 8 Ag (2 at 2.93, 2 at 2.94 and 4 at 3.02 Å) and 2 Ca at 3.33 Å", "Si": "1 Si at 2.30 Å, 4 Ag at 2.55 Å and 4 Ca at 3.24 Å"}, "lowest_mixture_of_other_formulas": [{"formula": "Ag", "share_of_atoms": 0.5}, {"formula": "Ca2AgSi3", "space_group": "Fmmm", "share_of_atoms": 0.429, "formation_energy_eV_per_atom": -0.516, "structure_is_from": "the Materials Project"}, {"formula": "Si", "share_of_atoms": 0.071}], "energy_above_that_mixture_meV_per_atom": 31}, "structure": {"cell": {"a": 4.275, "b": 14.21, "c": 4.277}, "sites": [["Ca", "2a", 0, 0, 0], ["Ag", "4i", 0, 0.3212, 0], ["Ag", "4j", 0, 0.1793, 0.5], ["Si", "4j", 0, 0.419, 0.5]], "relaxed_in": "r²SCAN", "before_relaxation": {"source": "a calculated one from the Alexandria database", "space_group": "Cmmm", "cell": {"a": 4.306, "b": 14.282, "c": 4.32}, "sites": [["Ca", "2a", 0, 0, 0], ["Ag", "4i", 0, 0.3224, 0], ["Ag", "4j", 0, 0.1792, 0.5], ["Si", "4j", 0, 0.4194, 0.5]]}}, "notes_on_the_results": {"notes": ["The relaxed crystal is itself among the listed phases, one from Alexandria.", "No lower state came from starting with parallel or opposed spins."]}, "run_times": {"relaxation_and_ground_state": ["The learned potential PET-MAD, first guess at the structure, which DFT may not use (7 atoms): 12 s on 4 vCPUs (Intel Xeon).", "r²SCAN single point, 9 runs (7 atoms): from 5 s (288 k-points, light settings) to 24 s (280 k-points, spin-polarised, light settings) on 4 vCPUs, summing to 1.7 min.", "r²SCAN single point, 4 runs (14 atoms, spin-polarised, light settings): from 10 s (135 k-points) to 17 s (144 k-points) on 16 vCPUs (AMD EPYC), summing to 55 s.", "r²SCAN relaxation, 2 runs (7 atoms): 10 s (288 k-points, 5 steps) and 18 s (672 k-points, 4 steps) on 4 vCPUs (AMD EPYC 9R45).", "r²SCAN single point with band energies (7 atoms, 336 k-points, bands at 286 k-points): 22 s on 4 vCPUs (AMD EPYC).", "Together these used 26 vCPU-minutes."]}}